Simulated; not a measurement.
{"formula": "SrBiO3", "space_group": "C2/m", "property": "phonon spectrum", "method": {"name": "harmonic phonons by finite displacements in r²SCAN", "program": "Our DFT code for the forces and phonopy 4.13 for the interpolation, with our own scripts for the force constants and sums", "known_error": "In our tests of r²SCAN, 11 of 136 crystals with a measured structure had an imaginary mode, and in 7 crystals whose lowest mode was at 20i to 73i cm⁻¹, VASP's lay within 9 cm⁻¹ of it."}, "notes": ["The force constants are from frozen waves at 6 distinct wavevectors, on a superlattice that is at least 11 Å across.", "The LO–TO splitting is from Born charges and ε∞ found by perturbation theory in our DFT code with r²SCAN.", "The optical frequencies at Γ are without the shift of the longitudinal modes.", "The zone's boundary is listed only where a wave doubles the cell.", "The dispersion's lines are in the reciprocal axes of the conventional cell, and run from Γ up to the wave that doubles the primitive cell. A point with * is interpolated, which is least sure for the lowest branches, and can make a real mode imaginary. At ζ = 0 the longitudinal modes have their shift for that direction.", "A negative frequency is an imaginary one.", "Wavevectors q are in the reciprocal axes of the conventional cell.", "The vibrations are calculated without spin–orbit coupling, which can shift them with such heavy atoms."], "caution": "Some of these results are doubtful; see the notes after them.", "structure": {"cell": {"a": 10.366, "b": 6.044, "c": 6.062, "beta": 124.71}, "sites": [["Sr", "4i", 0.2475, 0, 0.7265], ["Bi", "2a", 0, 0, 0], ["Bi", "2d", 0, 0.5, 0.5], ["O", "4i", 0.264, 0, 0.1539], ["O", "8j", 0.0637, 0.2569, 0.3272]], "relaxed_in": "r²SCAN", "starting_structure": "a calculated one from the Alexandria database"}, "values": {"has_imaginary_modes": true, "most_imaginary_frequency_cm-1": -89, "most_imaginary_at": "q = (1, 0, 0)", "highest_frequency_cm-1": 591, "optical_frequencies_at_gamma_cm-1": [37, 67, 116, 121, 132, 135, 140, 144, 150, 162, 169, 186, 208, 247, 249, 270, 272, 290, 322, 334, 363, 416, 436, 466, 470, 500, 542], "highest_longitudinal_frequency_at_gamma_cm-1": 562, "frequencies_at_zone_boundary_cm-1": {"q = (1, 0, 0)": [-89, 54, 56, 77, 85, 86, 107, 111, 116, 118, 126, 128, 161, 195, 224, 247, 250, 257, 263, 279, 305, 319, 356, 390, 417, 432, 466, 501, 541, 578], "q = (0, 0, 1/2)": [-63, 23, 59, 76, 84, 88, 100, 108, 133, 137, 147, 157, 161, 181, 200, 226, 240, 261, 269, 296, 307, 311, 332, 372, 385, 399, 495, 513, 534, 570], "q = (1, 0, 1/2)": [-51, 48, 64, 71, 81, 82, 101, 103, 148, 152, 156, 157, 160, 173, 176, 204, 248, 274, 280, 288, 301, 316, 353, 367, 378, 391, 493, 509, 539, 571], "q = (1/2, 1/2, 0)": [17, 48, 55, 74, 88, 106, 112, 130, 136, 144, 144, 154, 166, 187, 197, 216, 248, 266, 290, 294, 320, 322, 332, 355, 365, 384, 490, 522, 528, 566], "q = (1/2, 1/2, 1/2)": [51, 55, 72, 80, 88, 95, 99, 105, 118, 121, 144, 152, 167, 193, 213, 235, 237, 261, 284, 286, 292, 306, 361, 378, 423, 441, 458, 482, 554, 584]}, "dispersion_cm-1": {"(ζ, 0, 0)": {"ζ = 0": [0, 0, 0, 37, 67, 119, 121, 132, 138, 140, 150, 159, 169, 175, 186, 208, 247, 269, 272, 284, 322, 327, 334, 363, 436, 461, 470, 500, 531, 542], "ζ = 1/2*": [-71, 44, 60, 69, 71, 100, 113, 115, 124, 137, 137, 149, 157, 187, 206, 233, 241, 250, 260, 308, 309, 331, 342, 371, 407, 421, 457, 490, 543, 555], "ζ = 1": [-89, 54, 56, 77, 85, 86, 107, 111, 116, 118, 126, 128, 161, 195, 224, 247, 250, 257, 263, 279, 305, 319, 356, 390, 417, 432, 466, 501, 541, 578]}, "(0, ζ, 0)": {"ζ = 0": [0, 0, 0, 67, 90, 116, 121, 132, 135, 144, 150, 154, 162, 169, 186, 221, 249, 270, 272, 290, 296, 322, 334, 363, 416, 466, 470, 500, 542, 553], "ζ = 1/2*": [38, 58, 72, 74, 89, 93, 103, 118, 131, 138, 148, 166, 175, 189, 203, 230, 241, 256, 271, 299, 301, 338, 344, 362, 394, 407, 452, 536, 539, 584], "ζ = 1": [-89, 54, 56, 77, 85, 86, 107, 111, 116, 118, 126, 128, 161, 195, 224, 247, 250, 257, 263, 279, 305, 319, 356, 390, 417, 432, 466, 501, 541, 578]}, "(0, 0, ζ)": {"ζ = 0": [0, 0, 0, 37, 67, 117, 121, 132, 140, 141, 150, 150, 169, 172, 186, 208, 247, 255, 272, 288, 322, 331, 334, 363, 436, 448, 470, 500, 542, 548], "ζ = 1/4*": [-44, 41, 41, 71, 77, 106, 107, 118, 127, 137, 141, 153, 163, 180, 201, 228, 243, 244, 261, 302, 314, 319, 347, 374, 398, 411, 486, 512, 538, 562], "ζ = 1/2": [-63, 23, 59, 76, 84, 88, 100, 108, 133, 137, 147, 157, 161, 181, 200, 226, 240, 261, 269, 296, 307, 311, 332, 372, 385, 399, 495, 513, 534, 570]}}, "density_of_states": {"bin_width_cm-1": 40, "percent_of_modes": [2, 11, 13, 13, 8, 6, 9, 9, 5, 6, 4, 3, 4, 4, 3], "percent_imaginary": 1.5}, "mean_frequency_cm-1": null, "zero_point_energy_meV_per_atom": null, "vibrational_entropy_J_per_K_mol_atoms": null, "isochoric_heat_capacity_J_per_K_mol_atoms": null}, "ground_state": {"method": "r²SCAN", "program": "our DFT code", "energy_above_hull_meV_per_atom": 19, "magnetic_order": "none"}, "notes_on_the_results": {"notes": ["There are imaginary modes at 3 of the 6 wavevectors that were calculated. The lowest calculated mode is 89i cm⁻¹ at the zone-boundary point q = (1, 0, 0). It has 52% of its kinetic energy on O and 48% on Sr, and moves the atoms mostly along b. O moves furthest. So the crystal would distort at 0 K, unless zero-point motion prevents it. Heat can make such a structure stable, which harmonic phonons can't show.", "The sums over the modes don't count as values, since they need every mode to be real. With every imaginary mode, which is 1.5% of all, taken as a real one of the same size, the sums over the zone give a mean frequency of 243 cm⁻¹, a zero-point energy of 45.1 meV per atom, and at 298 K an entropy of 28.7 and a heat capacity of 21.7 J/(K·mol of atoms).", "The remaining notes are on the crystal's structure and ground state.", "The crystal lies 19 meV per atom above another structure of this formula, a measured one (COD 1008815) in space group P2_1/c.", "At its size, the gap in r²SCAN is typically 20 to 40% too narrow, by our tests, and can be under half the real one."]}, "run_times": {"this_property": ["Our DFT code, r²SCAN single point (10 atoms, 384 k-points): 30 s on 4 vCPUs (AMD EPYC).", "Our DFT code, r²SCAN single point, 84 runs: from 14 s (10 atoms, 384 k-points) to 40 s (20 atoms, 192 k-points) on 16 vCPUs (AMD EPYC), summing to 38 min.", "Our DFT code, r²SCAN DFPT permittivity and Born charges with their ground state (10 atoms, 144 k-points, 8×8×8 k-mesh for the density and further k-points of its own for the field's response): 99 s on 16 vCPUs (AMD EPYC).", "phonopy, phonon spectrum and thermal properties from given force constants (10 atoms): 3 s on 4 vCPUs (Intel Xeon).", "phonopy, phonon density of states from given force constants (10 atoms): 2 s on 4 vCPUs (Intel Xeon).", "phonopy, phonon dispersion from given force constants (10 atoms): 1 s on 4 vCPUs (Intel Xeon).", "Together these used 10 vCPU-hours."]}}